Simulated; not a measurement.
{"formula": "NiPtSn", "space_group": "P2_1/m", "property": "relaxed structure and formation energy", "method": {"name": "r²SCAN", "program": "our DFT code", "known_error": "On alloys and other crystals with few anions or none in our tests, it missed measured formation enthalpies by 0.05 eV per atom and volumes by 1.5% on average. Its competing phases and elements may have used any of our builds. Put on one zero, their energies agreed within 0.13 meV per atom in nine of ten, but about one magnetic run in fifty ended in another state."}, "notes": ["A learned potential took the relaxation's first steps, and DFT finished it. No distortion of lower symmetry was looked for, except any that an order of spins or orbitals brings, so the crystal may be unstable against one.", "The values with spin–orbit coupling rest on a further run, with no atom moved and the spins started along c. All the others leave it out. In our tests on six compounds, our DFT code and VASP differed by 0.01 eV per atom on average in the coupling's effect on the formation energy.", "The hull is built from a list of measured and predicted phases of these elements, in the same method. Most of those were relaxed by a learned potential and then loosely by DFT, which in a few left the potential's cell as it was.", "In our tests the cohesive energies of 22 transition metals missed by 0.4 eV per atom on average, and a compound carries its elements' errors in proportion.", "The states at the Fermi level are averaged over about 0.1 eV.", "The formation energy is relative to ferromagnetic fcc Ni, fcc Pt and grey Sn.", "Our list of phases has no other structure of this formula, so none was compared.", "r²SCAN puts grey tin, the reference for Sn, about 0.1 eV per atom too far below white tin, the metal (against the real difference in Mehl et al., arXiv:2010.07168). So a metal's formation energy can be about 0.1 eV too high for each Sn atom, as our fit to measured intermetallics also finds, with a wide scatter. That changes its energy above the hull only where elemental Sn is a competing phase."], "caution": "Some of these results are doubtful; see the notes after them.", "structure": {"cell": {"a": 4.014, "b": 3.818, "c": 6.221, "beta": 100.83}, "sites": [["Ni", "2e", 0.2452, 0.25, 0.4935], ["Pt", "2e", 0.8333, 0.25, 0.8278], ["Sn", "2e", 0.6693, 0.25, 0.2251]], "relaxed_in": "r²SCAN", "before_relaxation": {"source": "a calculated one from the Alexandria database", "space_group": "P2_1/m", "cell": {"a": 4.056, "b": 3.854, "c": 6.287, "beta": 100.75}, "sites": [["Ni", "2e", 0.2445, 0.25, 0.4933], ["Pt", "2e", 0.8366, 0.25, 0.8281], ["Sn", "2e", 0.6675, 0.25, 0.2241]]}}, "values": {"formation_energy_eV_per_atom": -0.296, "energy_above_hull_meV_per_atom": 108, "cohesive_energy_eV_per_atom": 4.83, "band_gap_eV": 0.0, "states_at_fermi_level_per_eV_per_atom": 0.53, "unenhanced_sommerfeld_coefficient_mJ_per_K2_per_mol_of_atoms": 1.26, "density_g_per_cm3": 13.21, "volume_Å3_per_atom": 15.61, "magnetic_order": "ferromagnetic", "kind_of_order_is_decided_in_this_method": false, "net_moment_μB_per_formula_unit": 0.05, "formation_energy_with_spin_orbit_eV_per_atom": -0.271, "band_gap_with_spin_orbit_eV": 0.0, "dimensions_of_bonding": 3, "is_polar": false, "nearest_neighbours_Å": {"Ni–Sn": 2.57, "Pt–Sn": 2.67}, "neighbours": {"Ni": "4 Sn (2 at 2.57, 1 at 2.58 and 1 at 2.60 Å), 4 Pt (2 at 2.74, 1 at 2.84 and 1 at 2.89 Å) and 4 Ni (2 at 2.75 and 2 at 2.79 Å) [cuboctahedron]", "Pt": "5 Sn (1 at 2.67, 2 at 2.75 and 2 at 2.83 Å), 4 Ni (2 at 2.74, 1 at 2.84 and 1 at 2.89 Å) and 2 Pt at 2.99 Å", "Sn": "4 Ni (2 at 2.57, 1 at 2.58 and 1 at 2.60 Å) and 5 Pt (1 at 2.67, 2 at 2.75 and 2 at 2.83 Å)"}, "shortest_distances_of_other_pairs_Å": {"Sn–Sn": 3.45}, "lowest_mixture_of_other_formulas": [{"formula": "PtSn", "space_group": "P6_3/mmc", "share_of_atoms": 0.667, "formation_energy_eV_per_atom": -0.607, "structure_is_from": "the Materials Project"}, {"formula": "Ni", "share_of_atoms": 0.333}], "energy_above_that_mixture_meV_per_atom": 108}, "notes_on_the_results": {"notes": ["The magnetic order is undecided, since a rougher run with opposed spins, which are slight within the atomic spheres, ended near or below parallel spins and wasn't followed up. DFT often gives a metal weak moments that the real one lacks, so this one's may not be real.", "Its states at the Fermi level have no value with spin–orbit coupling, since the ground state and the further runs with it and without it don't all have the same net moment, which may or may not be the coupling's doing."]}, "run_times": {"relaxation_and_ground_state": ["The learned potential PET-OMat, first guess at the structure, which DFT may not use (6 atoms): 10 s on 4 vCPUs (AMD EPYC).", "Our DFT code, r²SCAN single point, 10 runs (6 atoms): from 7 s (90 k-points, spin-polarised) to 32 s (384 k-points, spin-polarised, light settings) on 4 vCPUs (AMD EPYC), summing to 3.4 min.", "Our DFT code, r²SCAN single point, 6 runs (spin-polarised): from 13 s (12 atoms, 192 k-points, light settings) to 26 s (6 atoms, 910 k-points) on 16 vCPUs, summing to 1.8 min.", "Our DFT code, r²SCAN relaxation (6 atoms, 378 k-points, spin-polarised, 6 steps): 12 s on 16 vCPUs (AMD EPYC).", "Our DFT code, r²SCAN single point with band energies (6 atoms, 910 k-points, bands at 639 k-points, spin-polarised): 29 s on 16 vCPUs (AMD EPYC).", "Our DFT code, r²SCAN single point with density of states (6 atoms, 192 k-points, 1,536-point k-mesh for the density of states, spin-polarised): 9 s on 16 vCPUs (AMD EPYC).", "Our DFT code, r²SCAN+SOC single point with density of states (6 atoms, 192 k-points, 1,536-point k-mesh for the density of states): 31 s on 16 vCPUs (AMD EPYC).", "Together these used 64 vCPU-minutes."]}}